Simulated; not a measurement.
{"formula": "FePO4", "space_group": "P2_1/c", "property": "orbital make-up of the electronic states", "method": {"name": "r²SCAN+U (U = 2.5 eV on Fe), with Löwdin's projections of the states", "program": "our DFT code", "known_error": "In our tests on eleven compounds of Cr to Ni, VASP's U, which acts on other orbitals than our DFT code's, gave the d states 1 to 9 points more of the valence edge, in one made the lowest empty state another band's, and moved the d states' centre up by up to 0.4 eV and the anion's p down by up to 0.6 in the five where those were compared, while another choice of orbitals often changes a share by 10 to 60% of itself."}, "notes": ["Our DFT code projects the states on free atoms' orbitals, made orthogonal by Löwdin's method, and our own script averages over energy, so counts and shares are approximate.", "A shell's centre is the mean energy of the middle 80% of its filled states, over all its element's atoms, and its marks are the means around their 10% and 90% points. Its count includes its share of the bonds, so a formally empty shell has one too.", "What a shell has below the lowest energy that is counted, as in the 2s bands of N, O and F, is left out, so its count can be short.", "Energies are from the valence-band top, and states are counted down to −12 eV. A shell may have gaps between its marks, so its centre is a mean and needn't be a level. Weight in a distant band can pull a mark far out, and the centre too.", "The U lowers the filled states of the shell that it acts on and raises the empty ones, so these figures depend on its size.", "The shares of the highest filled and the lowest empty state are means over any states that are degenerate with them. Those within 0.3 eV can differ, since a flatter band nearby can outweigh that state.", "The rest of the states lies in shells that aren't named, such as most elements' outer s, or in no orbital, as between the atoms. Most metals' empty p shells aren't projected on, so their neighbours' counts and shares take in part of that weight.", "The remaining notes are on the crystal's structure and ground state.", "A real form can lie above another if it is made at high pressure or temperature. DFT can also misrank two forms, as r²SCAN puts rutile above anatase, and hcp Co above bcc.", "In our tests on oxides, the gap in r²SCAN with a U missed measured ones by 0.5 eV on average, and was about as often too wide as too narrow.", "r²SCAN+U can choose the wrong magnetic order, or give one to a crystal that really has none."], "caution": "The crystal's structure or ground state is in some doubt; see the notes after the results.", "values": {"filled_shells": {"Fe 3d": {"electrons_per_atom": 5.6, "centre_eV": -5.38, "lower_mark_eV": -7.5, "upper_mark_eV": -1.6}, "P 3p": {"electrons_per_atom": 1.0, "centre_eV": -4.96, "lower_mark_eV": -7.0, "upper_mark_eV": -2.2}, "O 2p": {"electrons_per_atom": 5.1, "centre_eV": -2.73, "lower_mark_eV": -6.9, "upper_mark_eV": -0.3}}, "shares_within_0.3_eV_of_the_valence_band_top_percent": {"O 2p": 93, "Fe 3d": 5, "the rest": 2}, "shares_within_0.3_eV_of_the_conduction_band_bottom_percent": {"Fe 3d": 89, "O 2p": 9, "P 3p": 1, "the rest": 1}, "shares_of_the_highest_filled_state_percent": {"O 2p": 92, "Fe 3d": 6, "the rest": 1}, "shares_of_the_lowest_empty_state_percent": {"Fe 3d": 91, "O 2p": 7, "P 3p": 1, "the rest": 2}}, "structure": {"cell": {"a": 5.546, "b": 7.476, "c": 9.274, "beta": 120.07}, "sites": [["Fe", "4e", 0.1715, 0.1919, 0.0603], ["P", "4e", 0.1852, 0.5435, 0.2715], ["O", "4e", 0.0138, 0.1395, 0.3891], ["O", "4e", 0.0462, 0.5253, 0.3829], ["O", "4e", 0.2455, 0.145, 0.737], ["O", "4e", 0.4527, 0.6505, 0.3716]], "relaxed_in": "r²SCAN+U (U = 2.5 eV on Fe)", "starting_structure": "a measured one from the Crystallography Open Database"}, "ground_state": {"method": "r²SCAN+U", "program": "our DFT code", "energy_above_hull_meV_per_atom": 11, "magnetic_order": "antiferromagnetic"}, "notes_on_the_results": {"notes": ["The remaining notes are on the crystal's structure and ground state.", "The crystal lies 11 meV per atom above another structure of this formula, one from the Materials Project in space group P-1."]}, "run_times": {"this_property": ["Our DFT code, r²SCAN+U single point with density of states (48 atoms, 36 k-points, 336-point k-mesh for the density of states, spin-polarised): 2.2 min on 16 vCPUs (AMD EPYC)."]}}